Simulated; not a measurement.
{"material": "amorphous SiO₂/largely crystalline HfO₂ with an oxide layer of 50% Hg and 50% Sn", "family": "dipole layers between amorphous silica and largely crystalline hafnia", "design": {"dopant": "Hg", "codopant": "Sn", "share": 50}, "added_cations_1e14_per_cm2": {"Hg": 3.63, "Sn": 3.63}, "method": "Learned potentials made this structure. NEP89 quenched the two films, and PET-MAD relaxed them, and then, with every mass set to 25 u, melted the middle of the stack at 5000 K, held it at 3200 K for 4.5 ps, cooled it to 1400 K in 9 ps and then to 100 K, and relaxed it. r²SCAN at 500 eV (PAW, Γ point, dipole correction) then relaxed it for up to 12 steps, towards 0.12 eV/Å. Atoms tagged 0 stayed where the potentials put them, and those tagged 2 moved as one body. The undoped stacks' and crystalline oxides' values were calculated beforehand in the DFT code, with the same PAW files. A threshold shift is the vacuum step of a blank, which is the same stack with a layer of HfO₂, less this stack's.", "check_against_measurements": "This method missed its check: for six elements, differences between mean shifts were 0.32 V off, where 0.25 was allowed and predicting no change gives 0.44. That supports a large change's direction, and not its size. The other quantities are unchecked. No measured shift was compared for Hg. No measured shift was compared for Sn.", "limits": "There is no silicon channel, gate metal or fixed charge, and the layer was put at the interface by hand. The potentials have no explicit long-range electrostatics. PET-MAD's energies favour large dipoles more than r²SCAN's do, so it probably exaggerates differences between layers. The slab's free faces can set its gap. The melt's height is fixed by an assumed volume for each oxide, which the added thickness mostly repeats.", "note": "This is one small glass. Its step scatters from glass to glass by 0.6 to 1.2 V, depending on the layer, so only the mean of many is a prediction. A state's shares are as the DFT code divides it among the atoms, and another division would give other shares.", "zero_of_the_shifts": "The blank only adds HfO₂ to HfO₂, which should shift nothing, yet its vacuum step lies 0.26 ± 0.05 V from that of the stack with no layer, for an unknown cause. So the zero of these shifts is unsure by about that much, and those from the blank were mostly more negative than the measured ones.", "threshold_shift_of_all_cells_V": {"mean": -0.387, "standard_error": 0.074, "cells": 104, "mean_from_the_stack_with_no_layer": -0.126}, "r2SCAN": {"vacuum_step_hafnia_less_silica_eV": -1.198, "slab_gap_eV": 2.702, "highest_filled_state_shares": {"Si": 0.0, "O": 0.95, "Hf": 0.05, "Sn": 0.0, "Hg": 0.0}, "lowest_empty_state_shares": {"Si": 0.03, "O": 0.57, "Hf": 0.03, "Sn": 0.29, "Hg": 0.09}, "threshold_shift_V": -0.195, "largest_force_left_eV_per_angstrom": 0.116, "dopants": {"Hg": {"effective_coordination_number": 2.0, "oxygen_bond_angstrom": 1.99, "share_of_its_oxygens_on_Si": 0.57, "share_of_its_oxygens_on_Hf": 0.29}, "Sn": {"effective_coordination_number": 5.13, "oxygen_bond_angstrom": 2.038, "share_of_its_oxygens_on_Si": 0.31, "share_of_its_oxygens_on_Hf": 0.56}}, "Si_O_Si_bridges": 44, "oxygens_on_one_Si": 8, "O_O_bonds": 0}, "structure_from_the_learned_potentials": {"cell_angstrom": [10.5, 10.5, 29.0], "elements": "Si O O O O O O O O O Si Si O Si O O O O O Si O O Si Si Si O O Si O O O O O Si Si Si Si O O O Si O Si O O Si O Si O O O O O O O Si Si O O Si O Si Si O O Si O O O O O Si Hf Hf O Hf Hf O O O Hf O Hf O O O O O O O O O O O Hf Hf O O O O O O O O O O O Hf O O O Hf O Hf Hf O Hf O O Hf O Hf Hf O O Hf O O Hf O O Hf Hf O Hf O O O Hf O Hf O O Hf O O Sn Sn O O O Sn Hg O O Sn Hg O Hg O O O O Hg", "tags": "01001000000011111010000110011010001111010101011010101011001001100001111011121212221222222221112211222112122112121211121212221112211121211112122111111111111111111111", "positions_angstrom": [[1.001, 0.464, 6.196], [0.692, 9.139, 9.889], [0.733, 9.462, 5.57], [10.414, 1.648, 5.855], [2.635, 7.783, 10.898], [9.079, 9.995, 8.534], [3.467, 5.588, 7.409], [7.79, 6.24, 5.208], [2.524, 7.428, 5.583], [0.857, 7.606, 7.521], [3.625, 1.691, 6.66], [9.263, 5.832, 5.791], [9.894, 2.374, 12.448], [3.864, 8.853, 11.274], [5.938, 3.919, 11.375], [9.384, 5.983, 13.75], [7.744, 6.984, 11.861], [1.061, 4.887, 7.758], [9.089, 3.564, 14.996], [0.24, 6.236, 8.151], [2.949, 3.075, 7.147], [9.174, 3.035, 7.888], [0.988, 7.881, 5.919], [9.16, 7.253, 12.687], [2.247, 3.549, 11.146], [4.939, 6.402, 5.26], [7.831, 2.153, 5.83], [0.274, 1.352, 11.58], [0.454, 6.498, 9.719], [4.55, 7.909, 7.34], [4.814, 1.863, 10.066], [6.599, 3.22, 7.888], [0.977, 0.293, 7.802], [2.572, 4.368, 8.021], [7.514, 3.91, 11.117], [0.05, 10.36, 9.06], [1.016, 7.739, 10.616], [7.414, 9.069, 10.411], [10.41, 6.859, 5.198], [5.255, 8.102, 11.835], [3.802, 6.824, 6.375], [7.823, 2.501, 10.274], [9.294, 2.764, 6.264], [7.959, 4.781, 9.771], [5.089, 1.95, 5.992], [6.591, 7.768, 10.961], [2.629, 4.038, 9.618], [7.906, 3.385, 8.865], [1.708, 2.01, 11.248], [3.947, 0.714, 7.893], [5.426, 1.476, 12.555], [9.305, 6.053, 7.415], [10.234, 1.043, 10.096], [6.349, 5.993, 7.37], [1.187, 4.559, 11.86], [4.965, 2.616, 11.507], [7.565, 9.588, 8.864], [6.233, 4.165, 5.433], [8.923, 8.648, 13.484], [6.339, 5.727, 5.763], [6.504, 0.295, 8.638], [4.932, 0.525, 9.165], [9.959, 9.883, 13.768], [2.498, 0.951, 5.748], [7.126, 8.416, 7.845], [6.422, 2.822, 6.301], [9.533, 4.225, 5.539], [0.075, 7.497, 11.936], [5.915, 7.04, 9.67], [3.627, 3.392, 11.963], [4.368, 9.72, 9.982], [5.906, 7.376, 8.075], [1.946, 3.095, 19.703], [8.823, 3.01, 19.701], [0.619, 9.5, 14.791], [8.857, 7.197, 23.373], [5.236, 8.283, 19.685], [1.854, 8.451, 21.788], [3.628, 1.499, 16.29], [1.857, 0.476, 21.983], [3.606, 9.863, 22.272], [5.356, 8.451, 21.79], [7.332, 5.556, 18.041], [0.11, 6.047, 23.796], [3.606, 3.24, 23.743], [8.857, 5.724, 21.987], [0.106, 8.487, 23.745], [5.355, 3.201, 21.787], [7.102, 3.239, 23.743], [7.106, 8.49, 23.748], [3.608, 0.8, 23.797], [5.881, 4.089, 17.842], [3.624, 4.302, 20.105], [9.026, 6.854, 18.092], [3.607, 4.612, 22.272], [0.106, 9.862, 22.275], [1.933, 1.666, 18.21], [3.629, 7.198, 19.437], [0.107, 3.239, 23.741], [7.106, 0.8, 23.802], [1.857, 3.202, 21.787], [0.27, 1.413, 16.424], [5.336, 1.673, 18.177], [3.607, 6.049, 23.799], [8.96, 4.326, 18.122], [8.856, 8.451, 21.79], [5.358, 0.476, 21.983], [0.143, 0.478, 18.475], [1.844, 9.697, 18.177], [5.355, 5.726, 21.984], [1.425, 4.111, 17.902], [7.106, 9.862, 22.277], [8.876, 0.519, 14.367], [1.858, 7.196, 23.37], [5.346, 3.145, 19.683], [6.976, 1.336, 16.292], [7.068, 0.41, 18.48], [8.856, 0.475, 21.988], [7.112, 1.829, 19.922], [5.357, 1.947, 23.371], [8.864, 9.705, 18.118], [8.856, 1.948, 23.372], [5.356, 7.197, 23.373], [7.105, 6.05, 23.797], [3.555, 9.661, 20.138], [3.622, 0.456, 18.457], [7.165, 9.57, 20.116], [0.107, 0.8, 23.797], [1.858, 1.949, 23.37], [0.044, 9.616, 20.081], [8.17, 4.228, 12.56], [1.908, 8.197, 19.598], [7.105, 4.613, 22.272], [0.088, 1.878, 19.898], [0.108, 4.613, 22.271], [5.346, 9.666, 18.201], [6.806, 7.111, 19.229], [1.435, 6.982, 17.777], [8.883, 8.283, 19.586], [1.859, 5.727, 21.98], [0.099, 5.639, 18.551], [3.602, 8.49, 23.742], [8.856, 3.201, 21.788], [1.958, 2.802, 16.366], [3.349, 9.778, 12.484], [7.185, 5.902, 16.05], [10.444, 4.053, 13.35], [7.59, 4.796, 14.492], [3.676, 4.022, 16.238], [3.548, 8.017, 16.043], [7.137, 4.41, 20.093], [5.307, 2.726, 16.324], [3.502, 8.892, 14.254], [8.812, 1.67, 18.07], [0.172, 7.088, 19.995], [8.899, 1.842, 15.994], [3.663, 6.022, 16.159], [3.651, 1.825, 19.942], [0.913, 8.194, 16.258], [6.135, 3.478, 14.654], [1.258, 3.65, 14.742], [0.182, 10.462, 12.442], [0.138, 4.383, 20.173], [7.162, 1.039, 13.337]]}, "structure_after_r2SCAN": {"cell_angstrom": [10.5, 10.5, 29.0], "elements": "Si O O O O O O O O O Si Si O Si O O O O O Si O O Si Si Si O O Si O O O O O Si Si Si Si O O O Si O Si O O Si O Si O O O O O O O Si Si O O Si O Si Si O O Si O O O O O Si Hf Hf O Hf Hf O O O Hf O Hf O O O O O O O O O O O Hf Hf O O O O O O O O O O O Hf O O O Hf O Hf Hf O Hf O O Hf O Hf Hf O O Hf O O Hf O O Hf Hf O Hf O O O Hf O Hf O O Hf O O Sn Sn O O O Sn Hg O O Sn Hg O Hg O O O O Hg", "tags": "01001000000011111010000110011010001111010101011010101011001001100001111011121212221222222221112211222112122112121211121212221112211121211112122111111111111111111111", "positions_angstrom": [[1.001, 0.464, 6.196], [0.723, 9.204, 9.864], [0.733, 9.462, 5.57], [10.414, 1.648, 5.855], [2.636, 7.809, 10.864], [9.079, 9.995, 8.534], [3.467, 5.588, 7.409], [7.79, 6.24, 5.208], [2.524, 7.428, 5.583], [0.857, 7.606, 7.521], [3.625, 1.691, 6.66], [9.263, 5.832, 5.791], [9.977, 2.526, 12.4], [3.846, 8.889, 11.231], [6.009, 3.929, 11.417], [9.473, 6.198, 13.7], [7.723, 7.113, 11.93], [1.061, 4.887, 7.758], [9.199, 3.85, 14.888], [0.24, 6.236, 8.151], [2.949, 3.075, 7.147], [9.174, 3.035, 7.888], [0.988, 7.881, 5.919], [9.179, 7.453, 12.664], [2.314, 3.626, 11.114], [4.939, 6.402, 5.26], [7.831, 2.153, 5.83], [0.3, 1.485, 11.502], [0.428, 6.543, 9.715], [4.55, 7.909, 7.34], [4.863, 1.841, 10.123], [6.599, 3.22, 7.888], [0.977, 0.293, 7.802], [2.572, 4.368, 8.021], [7.574, 3.976, 11.095], [0.04, 10.406, 9.052], [1.023, 7.798, 10.574], [7.403, 9.106, 10.415], [10.41, 6.859, 5.198], [5.221, 8.146, 11.832], [3.802, 6.824, 6.375], [7.867, 2.539, 10.291], [9.294, 2.764, 6.264], [7.948, 4.812, 9.713], [5.089, 1.95, 5.992], [6.568, 7.822, 10.973], [2.726, 4.086, 9.6], [7.906, 3.385, 8.865], [1.75, 2.1, 11.171], [3.947, 0.714, 7.893], [5.448, 1.558, 12.66], [9.305, 6.053, 7.415], [10.248, 1.141, 10.03], [6.349, 5.993, 7.37], [1.265, 4.684, 11.756], [5.01, 2.647, 11.541], [7.565, 9.588, 8.864], [6.233, 4.165, 5.433], [8.963, 8.852, 13.452], [6.339, 5.727, 5.763], [6.504, 0.295, 8.638], [4.942, 0.536, 9.162], [10.022, 10.073, 13.702], [2.498, 0.951, 5.748], [7.126, 8.416, 7.845], [6.422, 2.822, 6.301], [9.533, 4.225, 5.539], [0.075, 7.646, 11.89], [5.926, 7.062, 9.681], [3.671, 3.442, 11.963], [4.383, 9.707, 9.931], [5.906, 7.376, 8.075], [2.194, 3.634, 19.541], [9.075, 3.554, 19.543], [0.738, 9.748, 14.667], [9.119, 7.777, 23.205], [5.508, 8.838, 19.534], [2.115, 9.031, 21.621], [3.849, 1.932, 16.17], [2.118, 1.056, 21.815], [3.868, 10.443, 22.104], [5.617, 9.031, 21.623], [7.581, 6.081, 17.901], [0.371, 6.627, 23.628], [3.867, 3.82, 23.576], [9.118, 6.304, 21.819], [0.368, 9.067, 23.577], [5.616, 3.781, 21.619], [7.364, 3.819, 23.575], [7.367, 9.07, 23.58], [3.869, 1.38, 23.629], [6.127, 4.6, 17.668], [3.866, 4.86, 19.923], [9.282, 7.382, 17.91], [3.868, 5.192, 22.104], [0.368, 10.442, 22.107], [2.16, 2.168, 18.074], [3.913, 7.736, 19.328], [0.368, 3.819, 23.574], [7.367, 1.38, 23.634], [2.118, 3.782, 21.619], [0.52, 1.777, 16.257], [5.578, 2.208, 18.042], [3.868, 6.629, 23.632], [9.202, 4.858, 17.965], [9.117, 9.031, 21.623], [5.62, 1.056, 21.815], [0.404, 0.992, 18.354], [2.095, 10.186, 18.012], [5.617, 6.306, 21.816], [1.616, 4.585, 17.712], [7.367, 10.442, 22.109], [8.998, 0.73, 14.339], [2.119, 7.776, 23.203], [5.581, 3.706, 19.522], [7.194, 1.759, 16.175], [7.305, 0.949, 18.341], [9.117, 1.055, 21.82], [7.36, 2.394, 19.764], [5.618, 2.527, 23.203], [9.118, 10.23, 17.954], [9.118, 2.528, 23.204], [5.617, 7.777, 23.205], [7.366, 6.63, 23.629], [3.814, 10.211, 19.974], [3.862, 0.975, 18.286], [7.421, 10.128, 19.957], [0.368, 1.38, 23.63], [2.119, 2.529, 23.202], [0.302, 10.165, 19.931], [8.308, 4.429, 12.454], [2.188, 8.72, 19.46], [7.366, 5.193, 22.104], [0.333, 2.43, 19.751], [0.369, 5.193, 22.104], [5.603, 10.21, 18.044], [7.082, 7.677, 19.064], [1.792, 7.416, 17.664], [9.133, 8.814, 19.412], [2.12, 6.307, 21.813], [0.349, 6.158, 18.382], [3.864, 9.07, 23.574], [9.117, 3.781, 21.621], [2.162, 3.241, 16.214], [3.321, 9.875, 12.384], [7.398, 6.307, 15.892], [10.499, 4.253, 13.232], [7.73, 5.131, 14.378], [3.868, 4.459, 16.112], [3.995, 8.452, 16.026], [7.388, 4.985, 19.913], [5.504, 3.182, 16.205], [3.709, 9.184, 14.208], [9.074, 2.194, 17.926], [0.42, 7.645, 19.807], [9.134, 2.139, 15.871], [3.96, 6.457, 16.106], [3.896, 2.378, 19.766], [1.166, 8.562, 16.165], [6.248, 3.863, 14.494], [1.386, 4.011, 14.592], [0.189, 10.592, 12.335], [0.404, 4.945, 20.006], [7.227, 1.215, 13.398]]}, "run_times": ["melt and quench of 2 cells with the learned potential PET-MAD, 64 runs (164 atoms): 2,399 to 5,592 s each on 4 vCPUs (AMD EPYC, Intel Xeon).", "r²SCAN relaxation, 123 runs (164 atoms): 128 to 1,615 s each on 16 vCPUs (AMD EPYC, Intel Xeon).", "HSE06 single point, 4 runs (164 atoms): 412 to 1,012 s each on 16 vCPUs (AMD EPYC, Intel Xeon)."]}